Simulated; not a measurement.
{"formula": "Pd5Se4", "space_group": "P2_1/c", "property": "Bader charges", "method": {"name": "r²SCAN, with Bader's analysis of the density", "program": "our DFT code", "known_error": "In our tests on over 100 crystals, our DFT code's and VASP's mean charges of an element differed by 0.01 e in the median, and by about 0.3 e at most, in perchlorates, where our DFT code's match a calculation with all the electrons."}, "notes": ["A Bader charge is not an oxidation state: in a salt it's usually smaller, and in an alloy it also counts how the atoms share the space.", "Our own script averages the atoms' charges, and gives any maximum of the density on a bond between two like atoms of a non-metal or metalloid to those atoms.", "Electrons between the atoms, as in an electride, count as an atom's unless the density has a maximum there."], "values": {"mean_charges_e": {"Pd": 0.14, "Se": -0.17}, "mean_basin_volumes_Å3": {"Pd": 17.1, "Se": 20.9}}, "structure": {"cell": {"a": 6.683, "b": 4.633, "c": 11.202, "beta": 102.48}, "sites": [["Pd", "2a", 0, 0, 0], ["Pd", "4e", 0.2246, 0.1618, 0.676], ["Pd", "4e", 0.3293, 0.6706, 0.0034], ["Se", "4e", 0.0865, 0.1355, 0.3641], ["Se", "4e", 0.4865, 0.5458, 0.3561]], "relaxed_in": "r²SCAN", "starting_structure": "a calculated one from the Open Quantum Materials Database"}, "ground_state": {"method": "r²SCAN", "program": "our DFT code", "energy_above_hull_meV_per_atom": 31, "magnetic_order": "none"}, "run_times": {"this_property": ["Our DFT code, r²SCAN single point with Bader charges (18 atoms, 288 k-points): 32 s on 16 vCPUs (AMD EPYC)."]}}